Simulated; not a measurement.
{"title": "A matched pair for the selective deposition of Mo: MoOCl₄, with no inhibitor, on Mo(110) and on methylated SiO₂", "precursor": "MoOCl₄ [tetrachlorooxomolybdenum]", "co-reactant": "H₂ [hydrogen]", "series": ["Selective deposition: each precursor, with no inhibitor, on two surfaces. The first is bare Mo(110), and the second is amorphous SiO₂ with 4.1 Si–CH₃ per nm²", "Selective deposition: MoOCl₄ [tetrachlorooxomolybdenum], with no inhibitor, on two surfaces. The first is bare Mo(110), and the second is each member in turn"], "method": "Plane-wave PAW DFT, on periodic slabs. Learned potentials quenched any glass and proposed the poses and paths, and r²SCAN+rVV10 refined the lowest, so it gives the structures, bond lengths and charges. The other functionals' energies are single points on those structures, with hybrids only where the slab has a gap. A lower pose or path may exist, and only a few sorts of first reaction were searched.", "known_errors": "Such calculations failed our test of whether they predict a measured selectivity. A kinetic rule, which we fixed beforehand, turned their energies into a call of growth on one surface, on the other, or with no selectivity. It was right for 22 of 50 published cases (44%), where always saying “no selectivity” is right for 25. Of the 25 selective cases it got 6 and had 3 backwards, and it called 9 of the other 25 selective. Where all the functionals agreed it was right for 19 of 38. On 24 further cases it got 11, as does that same guess. This tests the slabs, the energies and that rule together, and says nothing of any one energy's accuracy. The simpler comparisons of rates that are given here weren't tested themselves, and neither they nor the methods' agreement should be read as a forecast of whether or where a film grows. Each surface is one small, ideal patch, which is taken to stay as it is. A rate is that of the most reactive site that was found, however scarce, so a face with few such sites can seem as reactive as one with many. Steps, grain boundaries, dirt, later reactions, the precursor's decomposition in the gas and the growth of nuclei are left out, so a ratio of first steps' rates isn't a film's selectivity. This method's transition states missed our check against measurements: r²SCAN+rVV10 put 18 of 19, mostly of small molecules on silicon and metals, lower against the gas than experiments do, and was off by 0.38 eV on average (76% of their mean size, or 3.7 decades in a rate at 250 °C), and rev-vdW-DF2 by 0.30 eV (59%). A second check judged r²SCAN+rVV10's mean errors by pass marks that we fixed beforehand. Its measurements are mostly of small molecules, and its desorptions mostly of weakly bound ones, near 200 K. The 55 free-energy barriers to desorption from metals were 22% off, mostly too high, which passes, but is no better than guessing one value for all (rev-vdW-DF2 was 30% off, mostly too low, and misses). Without Au and Ag r²SCAN+rVV10's error is 32%, which would miss. The 31 on bare oxides and graphite were 18% off, which passes (rev-vdW-DF2 was 29% off, and misses). The 20 prefactors of desorption were 1.5 decades off, mostly too high, which only just passes, but is no better than guessing one value for all. The 16 free-energy barriers to a first reaction on metals were 26% off, mostly too low, which misses (rev-vdW-DF2 was 26% off, mostly too low, and misses). The 14 free-energy barriers to a layer's decomposition on metals were 51% off, mostly too high, which misses, and is no better than guessing one value for all (rev-vdW-DF2 was 50% off, and misses). The worst was four times too high, in a perfect layer that left its fragments no free site, and 3 more layers gave no value. The 10 chances that a precursor reacts at a collision were 4.2 decades off, too high in 8, which misses, and is no better than guessing one value for all (rev-vdW-DF2 was 4.0 decades off, too high in 8, and misses). About half of those references are our estimates from the dose that saturates a face, whereas the calculation is for its best site. The 12 chances that H₂ or CH₄ reacts at a collision with a metal were 1.6 decades off, too high in 12, which passes (rev-vdW-DF2 was 1.0 decades off, too high in 10, and passes). The 43 full layers' densities were 27% off, which misses. On metals the outcome was right for 42 of 43 molecules that react on heating, and 18 of 27 that leave whole, which misses. Another 5 of its slowest cases hadn't ended. No rate was checked for a precursor of Mo, Ru or Hf, on a native oxide, or for any precursor on a layer. The methylated SiO₂ slab may not be in its lowest form. ", "definitions": "Energies are electronic ones, in eV, with no zero-point term. A binding energy, a top and a reaction energy count from the surface and the molecule apart, and are negative where they lie lower. A reaction's top is its highest saddle, or what stands in for one, and its products may lie higher still. Its barrier is that top above the whole molecule's bound state, as it's given. No barrier was searched between that state and the gas or a path's start, so the desorption barrier is taken as the binding's size. A reaction's values are those of the site where its path was followed, and its product may lie lower at another. A table of the fastest reaction's rates takes each method's own fastest at each temperature. A star marks what is bound to the surface, and ·H a molecule or ligand that has taken up a hydrogen.", "rates": {"about": "Rates are by transition-state theory, from each named method's energies on r²SCAN+rVV10's structures, with a value for each temperature. The spread is the range of the methods' logarithms. rev-vdW-DF2 and optB88-vdW are close kin, so their agreement shows little. Gases are ideal, with their translation, rigid rotation, symmetry number and spin. Calculated vibrations are r²SCAN+rVV10's harmonic ones, of the whole molecule and of the surface's light atoms that it engages. A small imaginary one counts as real, and any under 50 cm⁻¹ is raised to that. Estimated vibrations come from a rule of ours, which turns a gas's rigid motions into soft vibrations and is fitted to calculated ones, so their prefactors are only typical ones. On 919 calculated states, most of them outside that fit, it misses the free energy's thermal part by 12% on average (about 13-fold in a rate at 280 °C), and by far more with bulky ligands, so it's shifted to match a like calculated state where there is one. Every site is taken to cover 0.2 nm², to match the calculated one, to ignore its neighbours and to trap each molecule that strikes it while it's empty. Desorption follows from that by detailed balance. “At once” marks a constant over kT/h, about 10¹³ s⁻¹, where this theory fails and no spread is given. A reaction's rate is how fast an unreacted site is converted for good, if that were its only reaction. A product can fall back until its by-product leaves, or until a further step uses it up, which is assumed to take a second. Only the time that a site spends unreacted is counted, so a rate can exceed that step's. An H atom that splits off an arriving molecule on a metal is assumed not to return. The rate includes the wait for a molecule, so it can't exceed the collisions, and methods that all reach that limit may still differ on the barrier. Tunnelling, other conformers and a weakly bound molecule's free gliding are left out, so the spread isn't the whole error. These are single steps on an ideal face, and not rates of growth.", "celsius": [250, 400, 550], "pressures_Pa": {"precursor": 10, "co-reactant": 100}}, "surfaces": {"Mo(110)": {"is": "bare Mo(110)", "work_function_eV": {"r²SCAN+rVV10": 4.74}}, "methylated SiO₂": {"is": "amorphous SiO₂ with 4.1 Si–CH₃ per nm²", "note": "This is one patch of 1.5 nm² of one glass, whose sites differ from each other and from other patches'. It has strained small rings, and hollows about 5 Å deep. Its CH₃ are crowded, so taking one off can also release strain.", "slab's_band_edges_from_the_vacuum_eV": {"r²SCAN+rVV10": {"highest_filled": -7.25, "lowest_empty": -1.11}, "HSE06-D3(BJ)": {"highest_filled": -7.93, "lowest_empty": -0.94}}}}, "precursor_on_the_clean_surfaces": {"Mo(110)": {"cell": "1.12 nm², 64 atoms before the gas, 3×3 k-points and 540 eV", "doubts": ["Some of these results are doubtful; see the notes after them."], "whole_molecule": "No adsorbed state in which it stays whole is given.", "fastest_reaction_by_r²SCAN+rVV10_at_400_C": {"equation": "MoOCl₄ → MoOCl₃* + Cl*", "doubts": ["Some of these results are doubtful; see the notes after them."], "sort": "scission of its Mo–Cl bond", "bader_charge_of_the_gas's_atoms_at_its_end_e": -2.13, "reaction_energy_eV": {"r²SCAN+rVV10": -7.1, "rev-vdW-DF2": -6.48, "optB88-vdW": -6.42, "spread": "0.68 eV (10%)"}, "vibrations": "calculated", "notes_on_the_results": {"doubts": ["No barrier was found on the path to its product, so its rate is an upper limit."]}}, "log10_rate_of_the_fastest_reaction_per_site_per_second": {"r²SCAN+rVV10": [4.2, 4.1, 4.1], "rev-vdW-DF2": [4.2, 4.1, 4.1], "optB88-vdW": [4.2, 4.1, 4.1], "spread": [0.0, 0.0, 0.0]}, "other_reactions": [{"equation": "MoOCl₄ → MoCl₄* + O*", "doubts": ["Some of these results are doubtful; see the notes after them."], "r²SCAN+rVV10": {"top_eV": -6.28, "reaction_energy_eV": -8.04}, "notes_on_the_results": {"doubts": ["Its saddle is DFT's version of a proposed path's top, and wasn't joined to the reactants and the product, so a higher one may lie on the way.", "Its reaction energy is that of a lower form of the product, to which no way was calculated."]}}], "notes_on_the_results": {"doubts": ["No bound state of the whole molecule was found.", "The search for poses also met a reacted state (MoOCl₄ → MoOCl* + Cl* + Cl* + Cl*) at about -8.4 eV in r²SCAN+rVV10, below the bound molecule and every product on the surface that is given. No path to it is given, so the molecule may be held more firmly than these values and rates suggest."]}}, "methylated SiO₂": {"cell": "1.45 nm², 113 atoms before the gas, 1×1 k-points and 540 eV", "doubts": ["Some of these results are doubtful; see the notes after them."], "whole_molecule": {"held_by": "no bond or hydrogen bond, going by distances", "shortest_distances_Å": {"its Cl to the face's Si": 3.51}, "bader_charge_of_the_bound_molecule_e": -0.02, "binding_energy_eV": {"r²SCAN+rVV10": -0.59, "rev-vdW-DF2": -0.51, "optB88-vdW": -0.82, "HSE06-D3(BJ)": -0.83, "ωB97M-V": -0.67, "spread": "0.32 eV (54%)"}, "vibrations": "calculated", "desorption": {"log10_rate_constant_per_second": {"r²SCAN+rVV10": [12.3, "at once", "at once"], "rev-vdW-DF2": [13.0, "at once", "at once"], "optB88-vdW": [10.0, 11.5, 12.4], "HSE06-D3(BJ)": [10.0, 11.5, 12.4], "ωB97M-V": [11.5, 12.7, "at once"], "spread": [3.0, null, null]}}}, "fastest_reaction_by_r²SCAN+rVV10_at_400_C": {"equation": "MoOCl₄ → MoOCl₃* + Cl*, opening one of the face's Si–O bonds (one of its paths)", "doubts": ["Some of these results are doubtful; see the notes after them."], "sort": "scission of its Mo–Cl bond", "lengths_at_its_top_Å": {"Mo–Cl, parting": 2.76, "O–Si, parting": 2.38, "Mo–O, forming": 1.91, "Cl–Si, forming": 2.12}, "bader_charge_of_the_gas's_atoms_at_its_end_e": -0.39, "barrier_eV": {"r²SCAN+rVV10": 1.34, "rev-vdW-DF2": 1.3, "optB88-vdW": 1.42, "HSE06-D3(BJ)": 1.48, "ωB97M-V": 1.31, "spread": "0.18 eV (13%)"}, "top_eV": {"r²SCAN+rVV10": 0.75, "rev-vdW-DF2": 0.79, "optB88-vdW": 0.59, "HSE06-D3(BJ)": 0.66, "ωB97M-V": 0.64, "spread": "0.20 eV (27%)"}, "reaction_energy_eV": {"r²SCAN+rVV10": -0.72, "rev-vdW-DF2": -0.62, "optB88-vdW": -0.85, "HSE06-D3(BJ)": -0.84, "ωB97M-V": -0.86, "spread": "0.24 eV (33%)"}, "vibrations": "calculated and estimated", "log10_prefactor_per_second_at_400_C": 12.8, "notes_on_the_results": {"doubts": ["By r²SCAN+rVV10 at 400 °C its product mostly falls back, so its rate rests on the assumed further step, and would be higher if that is quicker.", "A stretch of its way has no located saddle, and a higher one may lie there.", "Its reaction energy is that of a lower form of the product, to which no way was calculated."]}}, "log10_rate_of_the_fastest_reaction_per_site_per_second": {"r²SCAN+rVV10": [-8.7, -8.5, -9.3], "rev-vdW-DF2": [-9.1, -9.2, -9.9], "optB88-vdW": [-7.1, -7.5, -8.5], "HSE06-D3(BJ)": [-7.8, -7.6, -8.6], "ωB97M-V": [-7.6, -7.5, -8.5], "spread": [2.0, 1.7, 1.4]}, "other_reactions": [{"equation": "MoOCl₄ → MoOCl₄*, with its Mo=O added across a bond of the face's Si, which opens", "doubts": ["Some of these results are doubtful; see the notes after them."], "r²SCAN+rVV10": {"top_eV": 0.7, "reaction_energy_eV": 0.18}, "notes_on_the_results": {"doubts": ["At 400 °C its product mostly falls back.", "Its top has no imaginary vibration among the atoms that were moved, so it's very flat, or needs more of the face to move."]}}, {"equation": "MoOCl₄ → MoOCl₃* + Cl*, opening one of the face's Si–O bonds (one of its paths)", "doubts": ["Some of these results are doubtful; see the notes after them."], "r²SCAN+rVV10": {"top_eV": 1.32, "reaction_energy_eV": -0.72}, "notes_on_the_results": {"doubts": ["Its top has no imaginary vibration among the atoms that were moved, so it's very flat, or needs more of the face to move.", "Its reaction energy is that of a lower form of the product, to which no way was calculated."]}}], "notes_on_the_results": {"doubts": ["D3's coefficients for Mo switch near these structures, by a step of about 0.11 eV for each such atom, so HSE06-D3(BJ)'s values are less sure."]}}}, "co_reactant_on_the_clean_surface": {"Mo(110)": {"cell": "1.12 nm², 64 atoms before the gas, 3×3 k-points and 510 eV", "whole_molecule": {"held_by": "2 bonds between its H and the face's Mo", "shortest_distances_Å": {"its H to the face's Mo": 1.88}, "its_most_stretched_bond": "H–H, by 17%", "bader_charge_of_the_bound_molecule_e": -0.17, "binding_energy_eV": {"r²SCAN+rVV10": -0.5, "rev-vdW-DF2": -0.4, "optB88-vdW": -0.35, "spread": "0.15 eV (30%)"}, "vibrations": "calculated", "desorption": {"log10_prefactor_per_second_at_400_C": 14.4, "log10_rate_constant_per_second": {"r²SCAN+rVV10": [10.2, 11.2, 11.7], "rev-vdW-DF2": [11.1, 11.9, 12.3], "optB88-vdW": [11.6, 12.3, 12.6], "spread": [1.4, 1.1, 0.9]}}}, "fastest_reaction_by_r²SCAN+rVV10_at_400_C": {"equation": "H₂ → H* + H*", "doubts": ["Some of these results are doubtful; see the notes after them."], "sort": "scission of its H–H bond", "lengths_at_its_top_Å": {"H–H, parting": 1.06}, "bader_charge_of_the_gas's_atoms_at_its_end_e": -0.98, "barrier_eV": {"r²SCAN+rVV10": 0.05, "rev-vdW-DF2": 0.07, "optB88-vdW": 0.08, "spread": "0.03 eV"}, "top_eV": {"r²SCAN+rVV10": -0.45, "rev-vdW-DF2": -0.34, "optB88-vdW": -0.27, "spread": "0.18 eV (40%)"}, "reaction_energy_eV": {"r²SCAN+rVV10": -1.62, "rev-vdW-DF2": -1.41, "optB88-vdW": -1.33, "spread": "0.29 eV (18%)"}, "vibrations": "calculated", "log10_prefactor_per_second_at_400_C": 13.0, "notes_on_the_results": {"doubts": ["By r²SCAN+rVV10 at 400 °C its H could return within a second, so its rate holds only if that H is carried off."]}}, "log10_rate_of_the_fastest_reaction_per_site_per_second": {"r²SCAN+rVV10": [6.2, 6.2, 6.1], "rev-vdW-DF2": [6.2, 6.1, 6.0], "optB88-vdW": [6.2, 6.0, 5.9], "spread": [0.0, 0.2, 0.2]}}}, "comparison": {"about": "These are calculated steps on ideal slabs, and no forecast of whether or where a film grows, even where the methods agree. A rule that we built on such steps called 22 of 50 published cases of selective deposition rightly (44%), where always saying “no selectivity” gets 25. What follows comes from the same states as the rates above. The precursor's uptake is how often an empty site gains it for at least a second. Where the bound molecule stays that long, every collision is assumed to count, less any that a calculated saddle before that state turns back. Otherwise it's the collisions times the chance of its likeliest reaction that leaves its central atom there. It has a range where a product can fall back or carry that atom off, or where the whole molecule, if it ignored its neighbours, would fill most sites but leaves within a second, as the further step that uses that state up takes a second or no time. Where r²SCAN+rVV10 has a by-product leave within that second, its calculated exit is the further step, and gives no range.", "log10_of_the_precursor's_uptake_on_Mo(110)_over_that_on_methylated SiO₂": {"r²SCAN+rVV10": [12.8, "10.4 to 12.6", "9.2 to 13.4"], "rev-vdW-DF2": [13.2, "11.1 to 13.3", "9.7 to 14.0"], "optB88-vdW": [11.3, "9.5 to 11.6", "8.4 to 12.6"], "spread": [1.9, 1.7, 1.4]}, "at_400_C": "By r²SCAN+rVV10, on Mo(110) the precursor is taken up by reacting (MoOCl₄ → MoOCl₃* + Cl*), at about 10^4 s⁻¹. On Mo(110) DFT didn't search for a barrier on the way to that path's start, so the rate may be too high. On methylated SiO₂ the precursor is taken up by reacting (MoOCl₄ → MoOCl₃* + Cl*, opening one of the face's Si–O bonds (one of its paths)), at about 10^-9 s⁻¹, or at about 10^-6 s⁻¹ if the product of another path (MoOCl₄ → MoOCl₄*, with its Mo=O added across a bond of the face's Si, which opens), which can fall back, is used up at once. On methylated SiO₂ part of that reaction's way has no calculated top, so the rate may be too high. Its calculated uptake is at least tenfold faster on Mo(110) by all 3 methods."}, "run_times": {"about": "Measured hours of all the calculations that this pair draws on, most of which other records share. A card is a GPU.", "programs": ["dft", "dft", "PET-MAD-S 1.6.0", "simple-dftd3 1.7"], "r²SCAN+rVV10": {"core_hours": 397.65, "card_hours": 0.03}, "rev-vdW-DF2": {"core_hours": 18.75}, "optB88-vdW": {"core_hours": 17.99}, "HSE06-D3(BJ)": {"core_hours": 22.74, "card_hours": 0.01}, "ωB97M-V": {"core_hours": 45.58, "card_hours": 0.01}, "searches, and other runs": {"core_hours": 120.97, "card_hours": 0.07}}}